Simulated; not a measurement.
{"formula": "LiBaGaN2", "space_group": "C2/m", "property": "electric field gradients and quadrupole couplings", "method": {"name": "r²SCAN", "program": "dft", "known_error": "In our tests on 74 crystals, 83 quadrupole couplings of various elements lay typically 10% from the measured ones, and within 25% four times in five, though small ones can be far off."}, "notes": ["The gradients are for atoms at rest. Vzz is the tensor's principal value of largest size. A coupling is the size of eQVzz/h, for the isotope's tabulated quadrupole moment Q (Stone, IAEA, INDC(NDS)-0833, 2021). A site's number counts its element's sites in the structure's order.", "The remaining notes are on the crystal's structure and ground state.", "The gap in r²SCAN is typically 20 to 30% too narrow, by our tests."], "caution": "Some of these results are doubtful; see the notes after them.", "structure": {"cell": {"a": 10.931, "b": 3.463, "c": 7.66, "beta": 99.41}, "sites": [["Li", "4i", 0.1841, 0, 0.0461], ["Ba", "4i", 0.1567, 0, 0.6644], ["Ga", "4i", 0.4451, 0, 0.8343], ["N", "4i", 0.1189, 0, 0.2908], ["N", "4i", 0.3779, 0, 0.0703]], "relaxed_in": "r²SCAN", "starting_structure": "a calculated one from the Alexandria database"}, "values": {"sites": {"Li": {"Vzz_1e21_V_per_m2": 0.103, "asymmetry": 0.57, "isotope": "7Li", "quadrupole_coupling_size_MHz": 0.1, "highest_NQR_line_MHz": 0.053}, "Ba": {"Vzz_1e21_V_per_m2": -20.4, "asymmetry": 0.83, "isotope": "137Ba", "quadrupole_coupling_size_MHz": 117, "highest_NQR_line_MHz": 64.7}, "Ga": {"Vzz_1e21_V_per_m2": 3.95, "asymmetry": 0.67, "Vzz_axis": "towards a neighbouring N", "isotope": "69Ga", "quadrupole_coupling_size_MHz": 16.3, "highest_NQR_line_MHz": 8.76}, "N1": {"Vzz_1e21_V_per_m2": 4.65, "asymmetry": 0.4, "isotope": "14N", "quadrupole_coupling_size_MHz": 2.3, "highest_NQR_line_MHz": 1.95}, "N2": {"Vzz_1e21_V_per_m2": -4.88, "asymmetry": 0.44, "isotope": "14N", "quadrupole_coupling_size_MHz": 2.41, "highest_NQR_line_MHz": 2.07}}}, "ground_state": {"method": "r²SCAN", "program": "dft", "energy_above_hull_meV_per_atom": 53, "magnetic_order": "none"}, "notes_on_the_results": {"notes": ["By Löwdin's projections, Ga's p orbital along the axis of Vzz holds 0.53 electrons, and the two across it 0.54 each on average. These counts move charge from anions to cations, so they compare only between sites with like neighbours, and to about 0.03 electron. In our tests an imbalance of under 0.2 electron followed the gradient poorly.", "Where the asymmetry is near 1, Vzz's sign and axis say little."]}, "run_times": {"this_property": ["r²SCAN single point with electric field gradients (10 atoms, 324 k-points): 22 s on 4 vCPUs (Intel Xeon).", "r²SCAN single point (10 atoms, 324 k-points): 19 s on 4 vCPUs (Intel Xeon).", "Together these used 2.7 vCPU-minutes."]}}